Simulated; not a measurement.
{"step": "SiHF2* → SiHF* + F*", "face": "Rh(111)", "about": "Part of a network of reactions for the thermal atomic layer deposition of Rh on itself. The slab was cut from the crystal at rev-vdW-DF2's lattice (a = 3.811 Å), and is 6.6 Å thick, with its lowest 50% of atoms held. In rev-vdW-DF2's tests of this slab with Cl, CO and an adatom, a finer k-mesh than the energies' moved an energy of adsorption by up to 0.01 eV (0.6%), a wider cell (where the site was the same) by 0.04 eV (2.1%), and more held layers by 0.06 eV (3.0%), where the percentages are of those energies' mean size. The clean slab has no moment in rev-vdW-DF2, but r²SCAN+rVV10 has a magnetic state that is 3 meV an atom lower, which isn't used.", "method": "Plane-wave PAW DFT in our DFT code. rev-vdW-DF2 made the structures and vibrations, from starts that learned potentials proposed, and r²SCAN+rVV10, optB88-vdW and RPBE are single points on those structures. optB88-vdW is close kin to rev-vdW-DF2, so their agreement shows little, and RPBE has no dispersion, so it binds large fragments too weakly. A star marks what is adsorbed. Each fragment is alone in its cell on a clean face, where a film that grows is crowded and rough. Energies are electronic, with no zero-point energy unless they say so. The slab is Rh64, with its lowest 32 atoms held, in a cell of 1.01 nm² by 22.5 Å, with a dipole correction. Its k-mesh is 2×2 shifted for structures and 3×3 shifted for energies, which are extrapolated from a Gaussian smearing of 0.2 eV. Each energy had a search for lower electronic states. rev-vdW-DF2's also tested for a magnet, and the other methods have spin only where it found one. Wavenumbers are with the slab held still, so by the reduced mass the stretch of a bond to one of its atoms is too low, by up to about half where that atom is much the lighter. Reactants and products are each at their lowest found, and apart, from runs that aren't among those timed here. Atoms count as bonded within 1.22 times the sum of their covalent radii plus 0.1 Å, and hollows of different stacking aren't told apart.", "search": "The learned potential PET-MAD began 18 scans and 40 guesses with the bonds half made, and refined the lowest, which it also tried at 24 other places. Another learned potential climbed from 32 copies of the lowest tops. DFT tried 2 of the lowest paths, and a lower one may exist. Moves between sites and conformers are taken to be faster than the step. One calculator jumped between all these structures, which is the likely cause of any warning on its trajectory's energy.", "known_errors": ["Against 15 barriers of small molecules on Ru, Rh, Ir and NiAl, derived from measurements (three are those of functionals that match molecular beams, one of them RPBE), the mean absolute error was 0.41 eV (46% of the mean size) in rev-vdW-DF2, 0.50 (55%) in r²SCAN+rVV10, 0.35 (39%) in optB88-vdW and 0.16 (18%) in RPBE. On average rev-vdW-DF2 put the 7 from the gas 0.56 eV (77%) too low, the 5 splittings on the surface 0.29 eV (31%) too low and the 3 recombinations 0.28 eV (22%) too high. In rev-vdW-DF2, 29 differences between them of over 0.2 eV (0.87 on average) were 58% off, and 86% had the right sign. So rev-vdW-DF2 missed our pass mark (0.2 eV and 25%, with differences under 50% off and 85% right in sign). RPBE met it. Trends between faces are barely tested. No measured case had a halogen, a precursor or a large ligand, or was on Mo or a silicide.", "A random 162 steps were searched again on PET-MAD alone, about three times as hard and from another seed. In rev-vdW-DF2 its top was over 0.1 eV lower (about 14% of a typical barrier) in 24, and that much higher in 11. Only 10 of the lower ones were converged saddles that lead to the products, and those were at most 0.5 eV lower.", "As a test of the program alone, VASP made r²SCAN+rVV10 single points on the same structures for 1099 steps of smaller fragments without spin. Its barriers differed from our DFT code's by a mean 0.004 eV (0.6% of their mean size), and by at most 0.03."], "outcome": "The top is a saddle that was converged on DFT's forces, with a negative curvature along its mode. DFT relaxations from its two sides gave the structures before and after it. Those could stop at 0.05 eV/Å, so either may be a shelf and no true minimum.", "top_above_the_reactants_eV": {"rev-vdW-DF2": 1.23, "r²SCAN+rVV10": 1.23, "optB88-vdW": 1.29, "RPBE": 1.37, "range": "0.14 eV, 11% of their mean size (0.06 eV without RPBE)"}, "reaction_energy_eV": {"rev-vdW-DF2": 0.95, "r²SCAN+rVV10": 0.87, "optB88-vdW": 1.02, "RPBE": 1.11, "range": "0.24 eV, 24% of their mean size (0.15 eV without RPBE)", "signs": "agree"}, "rates": {"about": "By transition-state theory, at kT/h over the highest in free energy of the top and the two sides, with no tunnelling, diffusion or count of equivalent paths. Where two fragments meet, a constant is per site, and is to be multiplied by both coverages. The adsorbate's atoms vibrate harmonically on a rigid slab, with imaginary modes and those under 50 cm⁻¹ raised to that, which understates the entropy of what is loosely bound.", "°C": [200, 300, 400], "forward": {"rev-vdW-DF2_zero_point_change_to_the_top_eV": -0.05, "rev-vdW-DF2_prefactor_over_the_top_at_300_°C_per_s": "2.9e+12", "log10_rate_constant_per_s": {"rev-vdW-DF2": [-0.2, 2.0, 3.6], "r²SCAN+rVV10": [-0.2, 2.1, 3.7], "optB88-vdW": [-0.8, 1.5, 3.2], "RPBE": [-1.7, 0.8, 2.6], "range": [1.5, 1.3, 1.1], "range_without_RPBE": [0.6, 0.6, 0.5]}}, "backward": {"rev-vdW-DF2_zero_point_change_to_the_top_eV": 0.0, "rev-vdW-DF2_prefactor_over_the_top_at_300_°C_per_s": "3.6e+12", "log10_rate_constant_per_s": {"rev-vdW-DF2": [9.5, 10.1, 10.4], "r²SCAN+rVV10": [8.8, 9.4, 9.9], "optB88-vdW": [9.6, 10.1, 10.5], "RPBE": [9.8, 10.2, 10.6], "range": [1.0, 0.8, 0.7], "range_without_RPBE": [0.8, 0.7, 0.6]}}}, "in_rev-vdW-DF2": {"apart": {"SiHF2*": "Si to 1 Rh", "F*": "F to 3 Rh", "SiHF*": "Si to 3 Rh"}, "along_the_path": {"before": {"eV_against_the_top_on_the_structures_mesh": -1.21, "parting_Si2–F4_Å": 1.62, "bonded": "Si to 1 Rh"}, "top": {"eV_against_the_top_on_the_structures_mesh": 0.0, "parting_Si2–F4_Å": 2.48, "bonded": "Si to 3 Rh; F to 1 Rh"}, "after": {"eV_against_the_top_on_the_structures_mesh": -0.16, "parting_Si2–F4_Å": 3.21, "bonded": "Si to 3 Rh; F to 3 Rh"}}, "at_the_top": {"bonds_to_the_slab_Å": {"Si2–Rh(s)": [2.3, 2.36, 2.99], "F4–Rh(s)": [2.09]}, "own_bonds_Å": {"F1–Si2": 1.61, "Si2–H3": 1.5}, "bader_charge_e": 0.06, "bader_charges_e": {"F1": -0.85, "Si2": 2.15, "H3": -0.6, "F4": -0.63}, "work_function_eV": {"clean": 5.43, "with_it": 5.74}, "d_band_centre_of_the_bonded_atoms_when_clean_eV": -1.77, "largest_move_of_a_slab_atom_Å": 0.11, "wavenumbers_cm-1": "180i 34 67 115 152 200 316 370 557 776 822 2115", "structure_Å": "F1 0.00 0.00 2.95; Si2 1.09 0.66 1.96; H3 2.14 1.17 2.89; F4 2.39 -1.44 1.93; Rh(s) 1.73 -0.66 0.11; Rh(s) 0.35 1.75 0.07; Rh(s) 3.08 1.73 0.01"}}, "run_times": ["a search for a fragment's poses with the learned potential PET-MAD (68 atoms): 533 s on 16 vCPUs (AMD EPYC).", "a search for a step's saddles with the learned potential PET-MAD (68 atoms): 1,557 s on 16 vCPUs (AMD EPYC).", "rev-vdW-DF2 search for a saddle and its ends in our DFT code, with the learned potential PET-MAD choosing the steps, 2 runs (68 atoms): 950 to 1,018 s each on 16 vCPUs (Intel Xeon).", "rev-vdW-DF2 relaxation of a slab in our DFT code (64 atoms): 27 s on 16 vCPUs (AMD EPYC).", "rev-vdW-DF2 single point on a slab in our DFT code, with a search for lower electronic states, 3 runs (64 to 68 atoms): 21 to 375 s each on 16 vCPUs (AMD EPYC).", "r²SCAN+rVV10 single point on a slab in our DFT code, with a search for lower electronic states, 2 runs (64 to 68 atoms): 103 to 148 s each on 16 vCPUs (AMD EPYC).", "optB88-vdW single point on a slab in our DFT code, with a search for lower electronic states, 2 runs (64 to 68 atoms): 43 to 44 s each on 16 vCPUs (AMD EPYC).", "RPBE single point on a slab in our DFT code, with a search for lower electronic states, 2 runs (64 to 68 atoms): 26 to 43 s each on 16 vCPUs (AMD EPYC).", "searches for saddles and their ends with a learned potential, and not DFT (68 atoms): 12 s on one shared H100.", "rev-vdW-DF2 force constants of an adsorbate by finite differences in our DFT code (68 atoms): 391 s on 16 vCPUs (Intel Xeon)."]}